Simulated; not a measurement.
{"material": "amorphous Si₀.₉P₀.₁O₂.₀₅ on 4H-SiC", "family": "amorphous insulators on GaN and silicon carbide", "design": {"channel": "4H-SiC", "host": "Si", "guest": "P", "share": 0.1, "nitrogen": 0}, "what": "one cell of amorphous Si₀.₉P₀.₁O₂.₀₅", "formula": "O78P4Si34", "method": "Quenched from the melt with the learned potential PET-MAD, which also gave the vibrations, and relaxed with its cell in r²SCAN (our DFT code). The gap with vibrations is from one snapshot, so its difference from the gap at rest is noisy. A gap is at Γ. It passes over one filled level for every 20 anions, and up to as many empty ones that are spread over fewer than ten atoms. The optical permittivity is from r²SCAN in VASP.", "check_against_measurements": {"summary": "Barriers for holes were compared with 18 photoemission values from three groups, mostly of simple oxides on GaN. A change of insulator within one group's values was 0.63 eV off, against 1.03 eV for predicting no change, but among the metal oxides alone it was hardly better than predicting no change. Barriers for electrons failed the same check (1.6 eV off, no better than no change), and oxynitrides, the interface's own dipole and the other properties are unchecked.", "properties": {"barrier for holes": {"bar": "missed, with an error in a change of 0.63 eV, where 0.5 was allowed and predicting no change gives 1.03", "least_change_taken_as_resolved": "0.65 eV"}}, "failed": {"barrier for electrons": "an error in a change of 1.63 eV, against a bar of 0.50 and 1.60 for predicting no change"}}, "known_limit": "Against 12 measured cases on GaN and SiC, ten of this method's conduction edges were within about 0.8 eV, as often high as low. MgO's was about 3 eV too low, and that of an oxide of Al and Ti 1.5 eV too high. So a change in the barrier for electrons between insulators was no better than predicting none.", "caveats": ["By our own rule, a cell is partly crystallised if its cations' strongest Bragg peak is over half a perfect crystal's. Glassy ones have 0.15 to 0.4 of it, and some lie between.", "The hybrid's gaps of these glasses can miss those of real films by about 2 eV either way. Silica's is 9.9 eV against a measured 8.9 (Afanas'ev and Stesmans, 2000), and MgO's barriers on GaN are 2.3 eV for holes and 0.1 for electrons, against a measured 1.2 and 2.8 (Supardan and colleagues, 2019)."], "quench_ps": 13.8, "partly_crystallised": false, "density_g_cm3": 2.211, "optical_permittivity_zz": 2.114, "gap_ev": {"r2scan": 5.864, "hse06": 6.96, "dielectric_dependent_pbe0": 10.046, "dielectric_dependent_pbe0_with_vibrations": 9.979}, "cations": {"P": {"anions_around": 4.0, "median_bond_angstrom": 1.557}, "Si": {"anions_around": 4.029, "median_bond_angstrom": 1.62}}, "largest_force_left_ev_angstrom": 0.036, "structure_from_learned_potential": {"lattice_angstrom": [[12.028, 0.0, 0.0], [0.0, 12.028, 0.0], [0.0, 0.0, 12.028]], "sites_fractional": [["O", 0.9677, 0.8107, 0.6232], ["P", 0.2554, 0.9713, 0.7452], ["O", 0.492, 0.8866, 0.7094], ["O", 0.0515, 0.2344, 0.7914], ["Si", 0.1129, 0.3243, 0.8739], ["O", 0.7991, 0.9504, 0.6458], ["O", 0.1481, 0.6646, 0.3042], ["O", 0.941, 0.7129, 0.0928], ["Si", 0.5181, 0.2433, 0.7606], ["O", 0.3707, 0.3869, 0.251], ["O", 0.0587, 0.6622, 0.4945], ["Si", 0.8389, 0.421, 0.2274], ["O", 0.2688, 0.2039, 0.3181], ["Si", 0.5425, 0.0178, 0.2479], ["O", 0.8784, 0.2033, 0.4513], ["O", 0.6236, 0.943, 0.1721], ["Si", 0.9776, 0.6766, 0.6005], ["Si", 0.5401, 0.2176, 0.5161], ["O", 0.4607, 0.2541, 0.4127], ["Si", 0.1747, 0.6867, 0.4333], ["O", 0.2361, 0.0313, 0.4474], ["O", 0.8781, 0.0707, 0.9364], ["O", 0.4603, 0.7543, 0.0715], ["O", 0.7393, 0.397, 0.1433], ["O", 0.5596, 0.505, 0.7524], ["Si", 0.3106, 0.9211, 0.1948], ["O", 0.417, 0.911, 0.4659], ["O", 0.0664, 0.1282, 0.3601], ["Si", 0.2878, 0.9183, 0.4942], ["O", 0.5139, 0.1131, 0.7892], ["O", 0.7737, 0.4806, 0.737], ["Si", 0.0461, 0.775, 0.0321], ["O", 0.2877, 0.3823, 0.4516], ["O", 0.1765, 0.3818, 0.1577], ["O", 0.5331, 0.085, 0.547], ["O", 0.3529, 0.406, 0.0309], ["O", 0.8301, 0.3949, 0.5509], ["Si", 0.6905, 0.0011, 0.0737], ["Si", 0.208, 0.7537, 0.8501], ["O", 0.2181, 0.4822, 0.6308], ["O", 0.6559, 0.531, 0.5594], ["Si", 0.5736, 0.7998, 0.6468], ["Si", 0.9299, 0.9414, 0.6199], ["O", 0.4343, 0.4938, 0.5685], ["P", 0.9188, 0.5852, 0.0943], ["Si", 0.1944, 0.0931, 0.3345], ["O", 0.6866, 0.7771, 0.718], ["O", 0.8556, 0.871, 0.8337], ["O", 0.2762, 0.6053, 0.4667], ["O", 0.7798, 0.0973, 0.1184], ["O", 0.2306, 0.27, 0.9093], ["Si", 0.5125, 0.9773, 0.8107], ["O", 0.0412, 0.3483, 0.9844], ["O", 0.6538, 0.9684, 0.8145], ["Si", 0.8785, 0.9341, 0.9492], ["Si", 0.0536, 0.3976, 0.1081], ["O", 0.9944, 0.8963, 0.0062], ["O", 0.1801, 0.8771, 0.7935], ["O", 0.3067, 0.794, 0.2405], ["O", 0.6667, 0.2574, 0.4859], ["Si", 0.5398, 0.5523, 0.627], ["Si", 0.7904, 0.3054, 0.4587], ["O", 0.6, 0.0749, 0.0048], ["Si", 0.2271, 0.6926, 0.1995], ["Si", 0.7459, 0.8928, 0.7562], ["O", 0.2845, 0.5772, 0.1578], ["O", 0.0406, 0.5353, 0.1006], ["O", 0.8571, 0.5439, 0.9985], ["O", 0.4041, 0.19, 0.0225], ["O", 0.8093, 0.2579, 0.9899], ["O", 0.1909, 0.0813, 0.7337], ["O", 0.2807, 0.9279, 0.6288], ["O", 0.0568, 0.1776, 0.5783], ["Si", 0.1521, 0.5438, 0.7299], ["Si", 0.3482, 0.3057, 0.3579], ["O", 0.6104, 0.8662, 0.5347], ["O", 0.2147, 0.8127, 0.4597], ["O", 0.8658, 0.5567, 0.2121], ["O", 0.6406, 0.3001, 0.7768], ["O", 0.2086, 0.0031, 0.2327], ["Si", 0.3558, 0.2956, 0.951], ["O", 0.9557, 0.3625, 0.1936], ["Si", 0.7822, 0.5084, 0.6054], ["P", 0.8701, 0.153, 0.0401], ["O", 0.4913, 0.9033, 0.9284], ["Si", 0.9884, 0.1285, 0.47], ["O", 0.9564, 0.9997, 0.5007], ["Si", 0.3059, 0.4902, 0.5297], ["O", 0.1288, 0.4459, 0.8179], ["O", 0.328, 0.921, 0.059], ["O", 0.991, 0.0215, 0.7132], ["O", 0.9771, 0.1667, 0.0947], ["Si", 0.2982, 0.4415, 0.1498], ["O", 0.7679, 0.9066, 0.0211], ["O", 0.0944, 0.726, 0.9163], ["Si", 0.5303, 0.1737, 0.0667], ["O", 0.0361, 0.605, 0.6987], ["O", 0.4174, 0.9754, 0.2514], ["O", 0.5924, 0.2874, 0.0406], ["O", 0.1514, 0.7627, 0.1119], ["Si", 0.6647, 0.4321, 0.7998], ["O", 0.6845, 0.4401, 0.931], ["O", 0.5958, 0.0066, 0.3683], ["P", 0.4076, 0.8337, 0.9971], ["O", 0.796, 0.378, 0.345], ["O", 0.3542, 0.9943, 0.8148], ["Si", 0.7099, 0.3481, 0.0237], ["O", 0.3239, 0.774, 0.9144], ["O", 0.8588, 0.6167, 0.5794], ["O", 0.4312, 0.3104, 0.8405], ["Si", 0.0668, 0.1326, 0.7048], ["O", 0.5114, 0.6839, 0.6261], ["O", 0.4908, 0.2698, 0.6305], ["Si", 0.5391, 0.967, 0.4826], ["O", 0.2304, 0.6476, 0.7717], ["O", 0.5365, 0.1437, 0.1984]]}, "structure_after_r2scan": {"lattice_angstrom": [[12.082, 0.199, 0.123], [0.199, 11.586, 0.119], [0.123, 0.119, 12.49]], "sites_fractional": [["O", 0.9707, 0.8132, 0.6352], ["P", 0.2523, 0.966, 0.7363], ["O", 0.4962, 0.8919, 0.7071], ["O", 0.0548, 0.2365, 0.7933], ["Si", 0.118, 0.3196, 0.8761], ["O", 0.7969, 0.9567, 0.6548], ["O", 0.15, 0.6582, 0.3138], ["O", 0.9301, 0.7097, 0.0759], ["Si", 0.5153, 0.2502, 0.761], ["O", 0.3655, 0.3875, 0.2489], ["O", 0.0607, 0.6703, 0.4983], ["Si", 0.8303, 0.4148, 0.2191], ["O", 0.2733, 0.2092, 0.3291], ["Si", 0.546, 0.0146, 0.2481], ["O", 0.8745, 0.2039, 0.4471], ["O", 0.6431, 0.9423, 0.186], ["Si", 0.985, 0.6776, 0.6058], ["Si", 0.5398, 0.2278, 0.52], ["O", 0.4639, 0.2645, 0.4173], ["Si", 0.1752, 0.6925, 0.4351], ["O", 0.2388, 0.0426, 0.4632], ["O", 0.8654, 0.0678, 0.9263], ["O", 0.4651, 0.7574, 0.068], ["O", 0.7319, 0.3918, 0.1388], ["O", 0.5611, 0.5084, 0.7463], ["Si", 0.3148, 0.9193, 0.1988], ["O", 0.4181, 0.9127, 0.4697], ["O", 0.07, 0.134, 0.3718], ["Si", 0.2888, 0.9186, 0.499], ["O", 0.5096, 0.1163, 0.7911], ["O", 0.7752, 0.4712, 0.731], ["Si", 0.0429, 0.7714, 0.0319], ["O", 0.2909, 0.3941, 0.4512], ["O", 0.1713, 0.3665, 0.1588], ["O", 0.5328, 0.09, 0.5472], ["O", 0.3437, 0.3992, 0.032], ["O", 0.833, 0.401, 0.5383], ["Si", 0.6999, 0.995, 0.0807], ["Si", 0.212, 0.7518, 0.8576], ["O", 0.2368, 0.4797, 0.6389], ["O", 0.6624, 0.5414, 0.5621], ["Si", 0.5776, 0.8034, 0.6432], ["Si", 0.928, 0.9473, 0.6288], ["O", 0.445, 0.4956, 0.5622], ["P", 0.9135, 0.578, 0.0878], ["Si", 0.1994, 0.098, 0.3489], ["O", 0.6889, 0.7728, 0.7111], ["O", 0.8498, 0.8597, 0.8342], ["O", 0.2798, 0.6175, 0.4788], ["O", 0.787, 0.0968, 0.1114], ["O", 0.2339, 0.2567, 0.9095], ["Si", 0.5088, 0.977, 0.8092], ["O", 0.0477, 0.3476, 0.9836], ["O", 0.6486, 0.9601, 0.8197], ["Si", 0.8736, 0.9264, 0.9424], ["Si", 0.0511, 0.3863, 0.1062], ["O", 0.9932, 0.8957, 0.9934], ["O", 0.1781, 0.8766, 0.7965], ["O", 0.3006, 0.7859, 0.2337], ["O", 0.6648, 0.2686, 0.4889], ["Si", 0.543, 0.5559, 0.6242], ["Si", 0.787, 0.3121, 0.453], ["O", 0.6053, 0.0642, 0.0126], ["Si", 0.2143, 0.6892, 0.203], ["Si", 0.7435, 0.8882, 0.7579], ["O", 0.2682, 0.572, 0.1527], ["O", 0.0363, 0.5301, 0.1024], ["O", 0.8589, 0.526, 0.9984], ["O", 0.4099, 0.1822, 0.0154], ["O", 0.8105, 0.2634, 0.983], ["O", 0.1869, 0.0788, 0.7105], ["O", 0.2772, 0.9055, 0.6293], ["O", 0.044, 0.1912, 0.5818], ["Si", 0.1663, 0.5426, 0.7332], ["Si", 0.3508, 0.3134, 0.361], ["O", 0.6143, 0.8697, 0.5329], ["O", 0.2129, 0.8244, 0.4478], ["O", 0.8559, 0.5549, 0.201], ["O", 0.6388, 0.2975, 0.7798], ["O", 0.22, 0.007, 0.251], ["Si", 0.3549, 0.2915, 0.9489], ["O", 0.9476, 0.3502, 0.1845], ["Si", 0.7866, 0.5104, 0.6059], ["P", 0.8707, 0.1503, 0.0261], ["O", 0.4769, 0.9134, 0.9262], ["Si", 0.9878, 0.1346, 0.4763], ["O", 0.9592, 0.0026, 0.512], ["Si", 0.3151, 0.4953, 0.5337], ["O", 0.1409, 0.4439, 0.8208], ["O", 0.3235, 0.9267, 0.0662], ["O", 0.9842, 0.0289, 0.7176], ["O", 0.9819, 0.1561, 0.0677], ["Si", 0.2893, 0.4322, 0.1486], ["O", 0.7723, 0.8955, 0.0234], ["O", 0.1051, 0.7161, 0.9281], ["Si", 0.5325, 0.1705, 0.0643], ["O", 0.0507, 0.6042, 0.6972], ["O", 0.4298, 0.9545, 0.2466], ["O", 0.5925, 0.2875, 0.0346], ["O", 0.1305, 0.7637, 0.1256], ["Si", 0.665, 0.4327, 0.7974], ["O", 0.6804, 0.4463, 0.9241], ["O", 0.5871, 0.0159, 0.3682], ["P", 0.4032, 0.8389, 0.0], ["O", 0.7889, 0.3794, 0.3373], ["O", 0.3485, 0.9963, 0.7995], ["Si", 0.7073, 0.3536, 0.0189], ["O", 0.32, 0.777, 0.9254], ["O", 0.8677, 0.6178, 0.5894], ["O", 0.4281, 0.3193, 0.8412], ["Si", 0.0619, 0.1393, 0.7023], ["O", 0.5081, 0.6911, 0.6235], ["O", 0.4929, 0.2783, 0.634], ["Si", 0.5376, 0.9717, 0.4811], ["O", 0.2399, 0.6468, 0.7784], ["O", 0.5295, 0.1426, 0.1929]]}, "run_times": ["r²SCAN and HSE06 on the channel's crystal in our DFT code (8 atoms): 8 s on 16 vCPUs (Intel Xeon).", "melt, quench and vibrations of the glass with PET-MAD, 6 runs (116 atoms): 1,612 to 3,331 s each on 4 vCPUs (AMD EPYC, Intel Xeon).", "r²SCAN relaxation of the glass in our DFT code, 6 runs (116 atoms): 200 to 483 s each on 16 vCPUs (AMD EPYC).", "levels of the glass in our DFT code, once with HSE06 and twice with dielectric-dependent PBE0, 6 runs (116 atoms): 255 to 432 s each on 16 vCPUs (AMD EPYC, Intel Xeon).", "melt and quench of the insulator on the channel with PET-MAD, 10 runs (287 atoms): 837 to 2,538 s each on 16 vCPUs (AMD EPYC, Intel Xeon).", "r²SCAN relaxation of the stack in our DFT code, 10 runs (383 atoms): 173 to 317 s each on 16 vCPUs (AMD EPYC)."]}